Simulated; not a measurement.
{"formula": "Mg(H2SO4)2(HSO4)2", "space_group": "P2_1/c", "property": "effective masses", "method": {"name": "r²SCAN+rVV10 without spin–orbit coupling or phonons, as the bare bands' conductivity masses, averaged over each edge's carriers at 300 K", "program": "The DFT code and BoltzTraP2 26.3.1", "known_error": "We have no test on bands as narrow as its holes', whose masses depend strongly on the functional, and whose real carriers often hop as small polarons, while in our tests the electrons' masses of 12 semiconductors were 8% off HSE06's."}, "notes": ["A carrier's mass is the harmonic mean over directions.", "The distance to the next band is the least at one k-point, among the states within 0.1 eV of the edge.", "Values are capped at 50 mₑ. A heavier mass is only rough, and the interpolation's noise can make it far too light.", "The remaining notes are on the crystal's structure and ground state.", "The gap in r²SCAN+rVV10 is typically 20 to 30% too narrow, by our tests."], "structure": {"cell": {"a": 5.053, "b": 15.201, "c": 7.694, "beta": 104.6}, "sites": [["Mg", "2a", 0, 0, 0], ["H", "4e", 0.1728, 0.2316, 0.7984], ["H", "4e", 0.2797, 0.5246, 0.0901], ["H", "4e", 0.4403, 0.7384, 0.8597], ["S", "4e", 0.1345, 0.6664, 0.2486], ["S", "4e", 0.4195, 0.085, 0.7594], ["O", "4e", 0.0218, 0.1075, 0.1696], ["O", "4e", 0.0531, 0.2354, 0.3649], ["O", "4e", 0.2893, 0.6286, 0.1339], ["O", "4e", 0.2881, 0.0578, 0.8976], ["O", "4e", 0.2741, 0.0411, 0.5787], ["O", "4e", 0.2922, 0.5623, 0.6989], ["O", "4e", 0.3228, 0.7168, 0.4044], ["O", "4e", 0.3744, 0.1794, 0.7185]], "relaxed_in": "r²SCAN+rVV10", "starting_structure": "a calculated one from the Materials Project"}, "values": {"electron_mass_mₑ": 0.55, "electron_masses_by_direction_mₑ": {"along b": 0.54, "at 10° from [10−1]": 0.55, "at 14° from [101]": 0.57}, "electron_density_of_states_mass_mₑ": 0.55, "effective_density_of_conduction_states_at_300_K_per_cm3": 1e+19, "conduction_bottom_at": "Γ", "distance_to_the_next_conduction_band_eV": 0.53, "hole_mass_mₑ": 13, "hole_masses_by_direction_mₑ": {"along a": 5.6, "along b": 22, "normal to the ab plane": "over 50"}, "hole_density_of_states_mass_mₑ": 13, "effective_density_of_valence_states_at_300_K_per_cm3": 1.2e+21, "valence_top_at": "Γ", "distance_to_the_next_valence_band_eV": 0.0}, "ground_state": {"method": "r²SCAN+rVV10", "program": "dft", "energy_above_hull_meV_per_atom": 0, "magnetic_order": "none"}, "notes_on_the_results": {"notes": ["Holes, whose edge lies at Γ: 5.56 mₑ along a, 21.5 along b and 78 normal to the ab plane, with a harmonic mean of 12.5. Their density-of-states mass, with all bands and valleys, is 13.2 mₑ. At the edge's own wavevector, the next band lies 0.04 eV lower. Among the states within 0.1 eV of the edge, that vertical distance falls to zero."]}, "run_times": {"this_property": ["r²SCAN+rVV10 single point with band energies, 7 runs (54 atoms, 20 k-points): from 11 s (bands at 1 k-point) to 70 s (bands at 320 k-points) on 16 vCPUs (AMD EPYC), summing to 5.0 min.", "BoltzTraP2, band interpolation and Boltzmann transport (54 atoms, 14 bands, 442 irreducible k-points): 27 s on 4 vCPUs (AMD EPYC).", "Together these used 82 vCPU-minutes."]}}